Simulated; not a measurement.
{"material": "AlN with Nd on 4.17% of the cation sites, stress-free", "series": ["AlN with 2 X on cation sites, in a cell of 48 formula units, stress-free: the element X changes", "AlN with n Nd on cation sites, in a cell of 48 formula units, stress-free: the number n changes"], "method": "Plane-wave PAW DFT in our DFT code, with static nuclei, in a neutral periodic cell of 48 formula units, Al46Nd2N48. Structures were searched with the learned potential PET-MAD, which also proposed the steps, and relaxed on r²SCAN+rVV10's forces at the k-point (¼, ¼, ¼). Values in r²SCAN, PBEsol and LDA are each relaxed again in that functional, on its own lattice, and HSE06's are single points on the r²SCAN+rVV10 structures. Energies, gaps and charges are taken on four k-points that include Γ, after a search for lower electronic states, which also tries spin in the main method, and in the others if the gap is narrow. A gap is between the last filled and the first empty level there, a defect's included. The smooth cutoff is centred at 570 eV, or 510 eV in HSE06. The cell's size and c/a are free, and it keeps its hexagonal or cubic shape. The cations are in one fixed quasi-random arrangement. The 4f shell of Nd is held in the core. Coordinations are Hoppe's effective ones, with their weighted bond lengths. The layered structure is the wurtzite's own cell, relaxed with each column's mean buckling held at zero, so it needn't be a minimum. Rock salt and zinc blende have a quasi-random arrangement of their own. Two cells' levels are lined up by the mean electrostatic potential at their N atoms. There is no vibrational, surface or interface energy.", "known_errors": ["The checks against measurements give mean differences, for r²SCAN+rVV10 unless another method is named. Our marks were set beforehand. A value's is in brackets, and changes between compositions or stresses have to be within 50% of their size, with 80% going the right way.", "The lattice constant a, against AlScN and GaScN films: 0.8% off on 13 values (mark 1%); the changes are 31% off; 9 of 9 go the right way. This met our marks.", "The ratio c/a, against AlScN, AlBN, GaScN and ZnMgO films: 0.9% off on 20 values (mark 1.5%); the changes are 33% off; 12 of 12 go the right way. This met our marks.", "The HSE06 gap, against AlScN, AlBN, AlYN and ZnMgO films: 12% off on 13 values (mark 10%); the changes are 39% off; 7 of 8 go the right way. This missed our marks.", "The dopant's share past which rock salt is lower than wurtzite, against where it first appears in films: 33% off on 4 values (mark 25%). This missed our marks. It's 49% against 35 to 40% in AlScN, 37% against 58% in ZnMgO, and 19% against 30% in AlCrN.", "Other dopants weren't checked, nor the effects of vacancies or strain.", "VASP's r²SCAN+rVV10 differs by 1% on 7 energies (of 339 meV per formula unit on average).", "In undoped crystals, on 33 energies (of 350 meV per formula unit on average), the differences from the RPA are 3% for r²SCAN+rVV10, 5% for r²SCAN, 9% for PBEsol, 6% for LDA and 4% for HSE06.", "A doped cell's stress-free phases are searched twice, the second time harder. So a lower form may remain.", "Another quasi-random arrangement of the dopants changed 36 energies between phases by 5% on average, and 27 meV per formula unit at most."], "energy_over_the_wurtzite_phase_meV_per_formula_unit": {"layered hexagonal (held flat)": {"r²SCAN+rVV10": 253.0, "r²SCAN": 262.1, "PBEsol": 210.7, "LDA": 210.7, "HSE06": 247.6, "methods_agree_on_the_sign": "yes"}, "rock salt": {"r²SCAN+rVV10": 401.6, "r²SCAN": 442.5, "PBEsol": 293.7, "LDA": 287.1, "HSE06": 389.0, "methods_agree_on_the_sign": "yes"}, "zinc blende": {"r²SCAN+rVV10": 53.7, "r²SCAN": 53.9, "PBEsol": 50.0, "LDA": 50.6, "HSE06": 58.3, "methods_agree_on_the_sign": "yes"}}, "lowest_of_these": {"r²SCAN+rVV10": "wurtzite", "r²SCAN": "wurtzite", "PBEsol": "wurtzite", "LDA": "wurtzite", "HSE06": "wurtzite"}, "changes": {"from": "AlN, stress-free", "the layered hexagonal (held flat) phase's energy over the wurtzite phase's, in meV per formula unit": {"r²SCAN+rVV10": 35.6, "r²SCAN": 34.7, "PBEsol": 26.0, "LDA": 29.5, "HSE06": 31.7, "methods_agree_on_the_sign": "yes"}, "the rock salt phase's energy over the wurtzite phase's, in meV per formula unit": {"r²SCAN+rVV10": 100.7, "r²SCAN": 100.3, "PBEsol": 85.0, "LDA": 93.1, "HSE06": 98.6, "methods_agree_on_the_sign": "yes"}, "the zinc blende phase's energy over the wurtzite phase's, in meV per formula unit": {"r²SCAN+rVV10": 5.8, "r²SCAN": 5.6, "PBEsol": 5.5, "LDA": 5.5, "HSE06": 6.0, "methods_agree_on_the_sign": "yes"}, "the wurtzite phase's gap, in eV": {"r²SCAN+rVV10": -0.55, "r²SCAN": -0.54, "PBEsol": -0.47, "LDA": -0.53, "HSE06": -0.52, "methods_agree_on_the_sign": "yes"}, "the wurtzite phase's last filled and first empty levels, in eV": {"HSE06": [0.21, -0.31]}}, "phases": {"wurtzite": {"search": "PET-MAD relaxed 51 starts, of which 51 kept this phase, and r²SCAN+rVV10 refined 2.", "r²SCAN+rVV10": {"a_A": 3.137, "c_A": 5.022, "c_over_a": 1.601, "mean_u": 0.3819, "least_and_most_buckling_of_a_column_A": [0.37, 0.65], "volume_per_cation_site_A3": 21.39, "by_element": {"Al": {"coordination": 4.0, "bond_A": 1.896, "bader_charge_e": 2.5}, "Nd": {"coordination": 4.0, "bond_A": 2.257, "bader_charge_e": 1.85}, "N": {"coordination": 3.9, "bond_A": 1.898, "bader_charge_e": -2.47}}}, "r²SCAN": {"a_A": 3.141, "c_A": 5.028}, "PBEsol": {"a_A": 3.145, "c_A": 5.028}, "LDA": {"a_A": 3.12, "c_A": 4.989}, "gap_eV": {"r²SCAN+rVV10": 4.34, "r²SCAN": 4.36, "PBEsol": 3.64, "LDA": 3.89, "HSE06": 5.11}}, "layered hexagonal (held flat)": {"r²SCAN+rVV10": {"a_A": 3.323, "c_A": 4.228, "c_over_a": 1.272, "mean_u": 0.5, "least_and_most_buckling_of_a_column_A": [0.0, 0.0], "volume_per_cation_site_A3": 20.22, "by_element": {"Al": {"coordination": 4.5, "bond_A": 1.949, "bader_charge_e": 2.52}, "Nd": {"coordination": 4.9, "bond_A": 2.254, "bader_charge_e": 1.82}, "N": {"coordination": 4.4, "bond_A": 1.952, "bader_charge_e": -2.49}}}, "r²SCAN": {"a_A": 3.327, "c_A": 4.236}, "PBEsol": {"a_A": 3.335, "c_A": 4.227}, "LDA": {"a_A": 3.31, "c_A": 4.187}, "gap_eV": {"r²SCAN+rVV10": 3.56, "r²SCAN": 3.58, "PBEsol": 2.92, "LDA": 3.17, "HSE06": 4.27}, "last_filled_and_first_empty_levels'_shifts_from_the_wurtzite_phase_eV": {"HSE06": [1.06, 0.21]}}, "rock salt": {"search": "PET-MAD relaxed 51 starts, of which 51 kept this phase, and r²SCAN+rVV10 refined 2.", "r²SCAN+rVV10": {"a_A": 4.106, "volume_per_cation_site_A3": 17.31, "by_element": {"Al": {"coordination": 5.8, "bond_A": 2.035, "bader_charge_e": 2.54}, "Nd": {"coordination": 6.0, "bond_A": 2.267, "bader_charge_e": 1.85}, "N": {"coordination": 5.8, "bond_A": 2.04, "bader_charge_e": -2.51}}}, "r²SCAN": {"a_A": 4.111}, "PBEsol": {"a_A": 4.114}, "LDA": {"a_A": 4.08}, "gap_eV": {"r²SCAN+rVV10": 4.33, "r²SCAN": 4.36, "PBEsol": 3.68, "LDA": 3.68, "HSE06": 4.99}, "last_filled_and_first_empty_levels'_shifts_from_the_wurtzite_phase_eV": {"HSE06": [0.7, 0.58]}}, "zinc blende": {"search": "PET-MAD relaxed 51 starts, of which 51 kept this phase, and r²SCAN+rVV10 refined 2.", "r²SCAN+rVV10": {"a_A": 4.41, "volume_per_cation_site_A3": 21.44, "by_element": {"Al": {"coordination": 4.0, "bond_A": 1.897, "bader_charge_e": 2.49}, "Nd": {"coordination": 4.0, "bond_A": 2.248, "bader_charge_e": 1.82}, "N": {"coordination": 3.9, "bond_A": 1.9, "bader_charge_e": -2.46}}}, "r²SCAN": {"a_A": 4.416}, "PBEsol": {"a_A": 4.42}, "LDA": {"a_A": 4.385}, "gap_eV": {"r²SCAN+rVV10": 3.5, "r²SCAN": 3.55, "PBEsol": 2.87, "LDA": 2.9, "HSE06": 4.18}, "last_filled_and_first_empty_levels'_shifts_from_the_wurtzite_phase_eV": {"HSE06": [0.04, -0.89]}}}, "r²SCAN+rVV10_structure_of_the_wurtzite_phase": {"cell_A": [[9.41, 0.0, 0.0], [0.0, 10.866, 0.0], [0.0, 0.0, 10.043]], "fractional_positions": {"Al": "0.9991 0.0021 0.0004; 0.1640 0.2529 0.9998; 0.0028 0.1678 0.2501; 0.1651 0.4198 0.2499; 0.9963 0.9981 0.4991; 0.1646 0.2595 0.4991; 0.0011 0.1665 0.7485; 0.1665 0.4179 0.7494; 0.9993 0.4998 0.9996; 0.1661 0.7467 0.0012; 0.0034 0.6678 0.2492; 0.1603 0.9131 0.2426; 0.9960 0.4996 0.4997; 0.1606 0.7447 0.4983; 0.0019 0.6653 0.7510; 0.1641 0.9147 0.7595; 0.3321 0.0013 0.0006; 0.5012 0.2505 0.0004; 0.3300 0.1752 0.2435; 0.4995 0.4101 0.2486; 0.5017 0.2579 0.4983; 0.3321 0.1697 0.7593; 0.4974 0.4150 0.7511; 0.3329 0.4997 0.9997; 0.4943 0.7506 0.9927; 0.3280 0.6681 0.2491; 0.5000 0.9182 0.2402; 0.3340 0.5013 0.4983; 0.5040 0.7454 0.5111; 0.3308 0.6658 0.7496; 0.5016 0.9182 0.7607; 0.6692 0.0017 0.0001; 0.8343 0.2483 0.9997; 0.6666 0.1653 0.2488; 0.8344 0.4085 0.2481; 0.6720 0.9960 0.4971; 0.8332 0.2472 0.4993; 0.6659 0.1664 0.7483; 0.8358 0.4132 0.7517; 0.6672 0.4934 0.9934; 0.8393 0.7538 0.9932; 0.8402 0.9225 0.2488; 0.6703 0.4951 0.5123; 0.8372 0.7513 0.5113; 0.6681 0.6656 0.7490; 0.8340 0.9194 0.7503", "Nd": "0.3354 0.0015 0.4953; 0.6662 0.6677 0.2527", "N": "0.0020 0.0061 0.1881; 0.1627 0.2556 0.1881; 0.0026 0.1662 0.4414; 0.1634 0.4238 0.4399; 0.0023 0.9999 0.6901; 0.1675 0.2510 0.6903; 0.0009 0.1670 0.9382; 0.1661 0.4180 0.9396; 0.9967 0.5007 0.1905; 0.1659 0.7464 0.1889; 0.9942 0.6631 0.4405; 0.1406 0.9018 0.4283; 0.9990 0.4994 0.6898; 0.1662 0.7506 0.6893; 0.0018 0.6645 0.9383; 0.1640 0.9143 0.9486; 0.3293 0.0048 0.1980; 0.5007 0.2464 0.1882; 0.3325 0.1988 0.4283; 0.5048 0.4229 0.4402; 0.3318 0.0007 0.7230; 0.4981 0.2488 0.6896; 0.3319 0.1702 0.9477; 0.4966 0.4152 0.9387; 0.3347 0.4999 0.1915; 0.4717 0.7612 0.1749; 0.3352 0.6686 0.4416; 0.5291 0.8964 0.4252; 0.3333 0.4999 0.6885; 0.4974 0.7526 0.6999; 0.3300 0.6643 0.9369; 0.5025 0.9194 0.9468; 0.6698 0.0001 0.1885; 0.8357 0.2442 0.1904; 0.6642 0.1647 0.4404; 0.8321 0.4132 0.4404; 0.6648 0.9993 0.6888; 0.8336 0.2478 0.6890; 0.6668 0.1675 0.9388; 0.8369 0.4135 0.9392; 0.6673 0.4721 0.1783; 0.8601 0.7656 0.1783; 0.6721 0.6617 0.4812; 0.8348 0.9148 0.4406; 0.6673 0.4946 0.7007; 0.8373 0.7523 0.6996; 0.6676 0.6660 0.9458; 0.8339 0.9208 0.9376"}}, "run_times": ["one phase's search with PET-MAD, and its r²SCAN+rVV10 relaxations in our DFT code, 6 runs (96 atoms): 97 to 333 s each on 8 vCPUs (AMD EPYC 9755, Intel Xeon).", "one route's r²SCAN+rVV10 relaxations and elastic bands in our DFT code, with starts and steps from PET-MAD (96 atoms): 580 s on 8 vCPUs (AMD EPYC 9755).", "r²SCAN+rVV10 single points in our DFT code, with a search for lower electronic states and Bader charges (96 atoms): 412 s on 8 vCPUs (AMD EPYC 9755).", "the phases, bands and saddle relaxed again in r²SCAN, in our DFT code, with steps from PET-MAD (96 atoms): 227 s on 8 vCPUs (AMD EPYC 9755).", "r²SCAN single points in our DFT code, with a search for lower electronic states (96 atoms): 292 s on 8 vCPUs (AMD EPYC 9755).", "the phases, bands and saddle relaxed again in PBEsol, in our DFT code, with steps from PET-MAD (96 atoms): 808 s on 8 vCPUs (AMD EPYC 9755).", "PBEsol single points in our DFT code, with a search for lower electronic states (96 atoms): 120 s on 8 vCPUs (AMD EPYC 9755).", "the phases, bands and saddle relaxed again in LDA, in our DFT code, with steps from PET-MAD (96 atoms): 249 s on 8 vCPUs (AMD EPYC 9755).", "LDA single points in our DFT code, with a search for lower electronic states (96 atoms): 116 s on 8 vCPUs (AMD EPYC 9755).", "HSE06 single points in our DFT code, with a search for lower electronic states (96 atoms): 32 s on one H100."]}